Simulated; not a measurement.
{"formula": "La6Ir3Au2", "space_group": "C2/m", "property": "surface energy and work function", "of": {"face": "(1 0 -1)", "termination": "La, with 2 La at 0.09 Å beneath it as cut"}, "method": {"name": "r²SCAN on a slab", "program": "dft", "known_error": "In our r²SCAN tests, work functions were 0.2 eV too low on average and up to 0.7 (37 faces of 16 crystals), and five elements' mean surface energies within 21% of measurement; compounds' are untested."}, "notes": ["The surface stress is rough: in our test on one face of a metal, it went from 0.8 to 1.9 N/m with the mesh and the thickness.", "The cut breaks 5.4 La–Ir (2.83 to 2.92 Å), 3.6 La–Au (3.16 Å) and 1.8 La–La (3.90 Å) bonds per nm², for the two new faces together.", "The slab is bare and stoichiometric. A learned potential (PET-OMat) chose its cut and starting positions, from which r²SCAN relaxed it. A reconstruction may have been missed, and no other thickness was tried.", "The values leave out spin–orbit coupling."], "values": {"surface_energy_J_per_m2": 0.71, "work_function_eV": 3.0, "tensile_surface_stress_averaged_over_directions_N_per_m": 0.8, "outer_atoms_move_out_from_slab_middle_A": {"La": -0.04}}, "structure": {"cell": {"a": 7.347, "b": 12.719, "c": 7.575, "beta": 108.67}, "sites": [["La", "4i", 0.2534, 0, 0.7859], ["La", "8j", 0.2334, 0.1711, 0.2151], ["Ir", "2a", 0, 0, 0], ["Ir", "4g", 0, 0.3349, 0], ["Au", "4h", 0, 0.1667, 0.5]], "relaxed_in": "r²SCAN", "starting_structure": "a calculated one from the Alexandria database", "slab": {"atoms": 44, "thickness_A": 12.1, "surface_cell": {"a": 8.7, "b": 12.72, "gamma": 90.0}}}, "ground_state": {"method": "r²SCAN", "program": "dft", "energy_above_hull_meV_per_atom": 27, "magnetic_order": "none"}, "run_times": {"this_property": ["The learned potential PET-OMat, first guess at the structure, which DFT may not use (11 atoms): 9 s on 4 vCPUs (AMD EPYC).", "The learned potential PET-OMat, screening and relaxations of candidate slabs, 3 runs (at most 112 atoms): from 39 s (1 face) to 2.8 min (17 faces) on 16 vCPUs, summing to 4.2 min.", "r²SCAN relaxation in a fixed cell, 4 runs (cell with vacuum): from 98 s (22 atoms, 25 k-points, 5 steps) to 2.5 min (44 atoms, 15 k-points, 5 steps) on 16 vCPUs (Intel Xeon), summing to 8.2 min.", "r²SCAN single point, 7 runs: from 36 s (11 atoms, 640 k-points) to 3.8 min (44 atoms, 30 k-points, cell with vacuum) on 16 vCPUs, summing to 15 min.", "Together these used 7.4 vCPU-hours.", "These runs were for 4 cuts of its faces together."]}}